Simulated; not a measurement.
{"formula": "Zr6CN5", "space_group": "C2/m", "property": "Bader charges", "method": {"name": "r²SCAN, with Bader's analysis of the density", "program": "our DFT code", "known_error": "In our tests on over 100 crystals, our DFT code's and VASP's mean charges of an element differed by 0.01 e in the median, and by about 0.3 e at most, in perchlorates, where our DFT code's match a calculation with all the electrons."}, "notes": ["A Bader charge is not an oxidation state: in a salt it's usually smaller, and in an alloy it also counts how the atoms share the space.", "Our own script averages the atoms' charges, and gives any maximum of the density on a bond between two like atoms of a non-metal or metalloid to those atoms.", "Electrons between the atoms, as in an electride, count as an atom's unless the density has a maximum there."], "structure": {"cell": {"a": 5.643, "b": 9.777, "c": 5.645, "beta": 109.46}, "sites": [["Zr", "4i", 0.2472, 0, 0.7555], ["Zr", "8j", 0.247, 0.1644, 0.2491], ["C", "2a", 0, 0, 0], ["N", "2d", 0, 0.5, 0.5], ["N", "4g", 0, 0.3329, 0], ["N", "4h", 0, 0.1657, 0.5]], "relaxed_in": "r²SCAN", "starting_structure": "a calculated one from the Alexandria database"}, "values": {"mean_charges_e": {"Zr": 2.0, "C": -2.23, "N": -1.95}, "mean_basin_volumes_Å3": {"Zr": 11.5, "C": 13.8, "N": 12.8}}, "ground_state": {"method": "r²SCAN", "program": "our DFT code", "energy_above_hull_meV_per_atom": 1, "magnetic_order": "none"}, "run_times": {"this_property": ["Our DFT code, r²SCAN single point with Bader charges (12 atoms, 600 k-points): 11 s on 16 vCPUs (AMD EPYC)."]}}